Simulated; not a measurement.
{"title": "C₂H₅* → H* + C₂H₄(g), at the two atoms of one dimer (Ge–C₂H₅ and Ge–H) on Si(001)-2×1, with its top layer of Ge", "sort": "β-hydride elimination", "process": "epitaxy on Si from the vapour, or its doping, pretreatment or contamination", "equation": "C₂H₅* → H* + C₂H₄(g)", "surface": "Si(001)-2×1, with its top layer of Ge: rows of dimers, eight to a cell. It is clean but for the reacting site. The site is the two atoms of one dimer (Ge and Ge), of which the first bears C₂H₅ and the second H. In the equation, * marks a group on the surface.", "series": [{"series": "β-hydride elimination, as the top layers change (reaction: C₂H₅* → H* + C₂H₄(g); crystal: Si; face: (001)-2×1; cover of the other sites: none; site: the two atoms of one dimer; other atom's group: H)", "what_changes": "the top layers", "here": "with its top layer of Ge, at the two atoms of one dimer (Ge–C₂H₅ and Ge–H)"}, {"series": "β-hydride elimination, as the reaction changes (crystal: Si; face: (001)-2×1; cover of the other sites: none; site: the two atoms of one dimer; other atom's group: H; top layers: with its top layer of Ge)", "what_changes": "the reaction", "here": "C₂H₅* → H* + C₂H₄(g), at the two atoms of one dimer (Ge–C₂H₅ and Ge–H)"}, {"series": "β-hydride elimination, as the cover of the other sites changes (reaction: C₂H₅* → H* + C₂H₄(g); crystal: Si; face: (001)-2×1; other atom's group: H; top layers: with its top layer of Ge; at the two atoms of one dimer (Ge–C₂H₅ and Ge–H))", "what_changes": "the cover of the other sites", "here": "none"}], "method": {"slab": "The slab has 7 atomic layers, and was built at the bulk's r²SCAN+rVV10 lattice constants. Its lowest two layers are held, as is the underside's ending of H. The top's reconstruction and cover were chosen, and weren't tested against others. For this record DFT relaxed all but the 64 held atoms of the slab's 152 (Ge₁₆Si₉₆C₂H₃₈), in a periodic cell of 15.37 by 15.37 Å at 90° (2.36 nm²) that is 25 Å high.", "dft": "Plane-wave PAW DFT in our DFT code, with a cutoff of 510 eV (around which the plane waves fade out), the single k-point (0.25, 0.25), Gaussian smearing of 0.02 eV and a dipole correction. Each gas is one molecule in a box, at the same cutoff. Structures were converged on r²SCAN+rVV10's own forces, to 0.03 eV/Å unless a doubt says otherwise, by our optimiser, in which a learned potential only chooses the next point. Each energy is then a single point with a search for lower electronic states, magnetic ones included. The values in HSE06-D3(BJ), rev-vdW-DF2 and RPBE are such single points on r²SCAN+rVV10's structures, and not those methods' own minima or saddles. RPBE has no dispersion term, so can put a state that dispersion binds, as it does a large adsorbed molecule, far too high.", "search": "Paths were searched with the potential PET-MAD (PET-MAD-S 1.6, learned from r²SCAN without spin), with D3(BJ) added. From 4 choices of reacting atoms it relaxed 101 poses with the bonds half made, tried to climb from 11 of them to saddles, and drove the bonds from 10 other starts, and found 5 paths, repeats included. The choices were of these sorts: the group's β H atom goes to the Ge atom that bore the alkyl; the group's β H atom goes to a surface Ge atom that is two bonds from its site; the group's β H atom goes to a surface Ge atom that is three or more bonds from its site. One of the lowest paths was then tried in DFT. Each saddle has a negative curvature in DFT, and was followed down on both sides. A lower path, or another reaction altogether, may exist.", "zero_point_terms": "They are harmonic, from the vibrations of 15 atoms at and around the reacting bonds, with all the others held. Each is for r²SCAN+rVV10's own states, and needn't suit a method whose value is between others.", "warnings": "The optimiser's points go through the program's interface for dynamics, which can warn of a trajectory's energy whenever the search jumps to an unrelated structure. A real change of electronic state at a given structure shows against its single point, and is then listed as a doubt."}, "known_errors": ["Too few measurements were found to check this sort of step. Against 2 barriers to ethylene's leaving from ethyl groups on Si(001), with and without Ge, with zero-point terms added and the lowest of our mechanisms for each, r²SCAN+rVV10 was off by 0.06 eV on average (3% of their mean size), and too high in 1. On the same structures the error was 0.17 eV (9%) in HSE06-D3(BJ), 0.16 eV (8%) in rev-vdW-DF2, 0.59 eV (31%) in RPBE. Both references rest on desorption peaks with an assumed prefactor, and are uncertain by about 15%.", "In 94 random steps of this kind, a second search with two to four times the tries found a path more than 0.1 eV lower, or one with no barrier, in 6, where barriers averaged 1.0 eV. Six slower ones hadn't ended, and neither search can find a mechanism that wasn't among its routes.", "On our structures, mostly of non-metals, VASP's single points repeated 133 of r²SCAN+rVV10's barriers to 0.008 eV on average (1% of their mean size), and 159 reaction energies to 0.012 eV (1%). A finer k-mesh moved such values by under 0.01 eV on average (under 1%), and by 0.17 eV at most.", "Energies are electronic ones, extrapolated to no smearing, with no zero-point, thermal or entropy terms and no spin–orbit coupling. They hold for this slab and coverage, and the slab's size wasn't varied for this case."], "doubts": ["Some of these results are doubtful; see the notes after them."], "reacting_bonds": {"site_and_mechanism": "the group's β H atom goes to a surface Ge atom that is two bonds from its site", "bonds_to_form": ["H149–Ge15"], "bonds_to_break": ["C147–H149"], "bonds_free_to_break_or_stay": ["Ge11–C147", "Ge11–C146"]}, "outcome": "One saddle was found on the path. The path's largest rise is from the surface before the step to the products apart.", "values": [{"quantity": "barrier", "definition": "The energy of the saddle less that of the surface before the step. The path itself starts 0.05 eV above the latter, and no barrier between those two was calculated.", "eV": {"r²SCAN+rVV10": 1.8, "HSE06-D3(BJ)": 1.98, "rev-vdW-DF2": 1.69, "RPBE": 1.73}, "agreement": "The slab's 3 methods with dispersion span 0.29 eV, or 16% of r²SCAN+rVV10's value.", "zero_point_term_to_add_eV": {"r²SCAN+rVV10": -0.18}}, {"quantity": "reverse barrier", "definition": "The energy of the saddle less that of the path's end.", "eV": {"r²SCAN+rVV10": 0.49, "HSE06-D3(BJ)": 0.54, "rev-vdW-DF2": 0.41, "RPBE": 0.38}, "agreement": "The slab's 3 methods with dispersion span 0.13 eV, or 27% of r²SCAN+rVV10's value.", "zero_point_term_to_add_eV": {"r²SCAN+rVV10": -0.05}}, {"quantity": "largest rise", "definition": "Each method's own largest rise from one state to a later one, between the reactants and the products, among the states that it calculated. In r²SCAN+rVV10 it's from the surface before the step to the products apart.", "eV": {"r²SCAN+rVV10": 1.94, "HSE06-D3(BJ)": 2.1, "rev-vdW-DF2": 2.0, "RPBE": 1.73}, "agreement": "The slab's 3 methods with dispersion span 0.16 eV, or 8% of r²SCAN+rVV10's value.", "zero_point_term_to_add_eV": {"r²SCAN+rVV10": -0.18}}, {"quantity": "reaction energy", "definition": "The energy of the products apart less that of the surface before the step. It's negative where the step releases energy. The surface after was relaxed from this path's end, and may not be in its lowest form.", "eV": {"r²SCAN+rVV10": 1.94, "HSE06-D3(BJ)": 2.1, "rev-vdW-DF2": 2.0, "RPBE": 1.55}, "agreement": "The slab's 3 methods with dispersion agree on the sign, and span 0.16 eV, or 8% of r²SCAN+rVV10's value. RPBE, without dispersion, has the same sign as r²SCAN+rVV10.", "zero_point_term_to_add_eV": {"r²SCAN+rVV10": -0.18}}, {"quantity": "reaction energy to the lowest product found", "definition": "The same equation's energy, to the lowest product of a separate search over sites and conformers, which a learned potential proposed and DFT relaxed. No path to that product was calculated. This case's series take this value. Its route or site, before it relaxed: the group's β H atom goes to the Ge atom that bore the alkyl. In it Ge11 is bonded to H149, Si23, Si27 and Ge12; H149 is bonded to Ge11. Its total moment in r²SCAN+rVV10 is 0.0 μB, unlike that of the surface after the step.", "eV": {"r²SCAN+rVV10": 1.62, "HSE06-D3(BJ)": 1.73, "rev-vdW-DF2": 1.49, "RPBE": 1.04}, "agreement": "The slab's 3 methods with dispersion agree on the sign, and span 0.24 eV, or 15% of r²SCAN+rVV10's value. RPBE, without dispersion, has the same sign as r²SCAN+rVV10."}, {"quantity": "reaction energy before anything leaves", "definition": "The energy of the path's end less that of the surface before the step.", "eV": {"r²SCAN+rVV10": 1.31, "HSE06-D3(BJ)": 1.43, "rev-vdW-DF2": 1.28, "RPBE": 1.35}, "agreement": "The slab's 3 methods with dispersion agree on the sign, and span 0.15 eV, or 11% of r²SCAN+rVV10's value. RPBE, without dispersion, has the same sign as r²SCAN+rVV10.", "zero_point_term_to_add_eV": {"r²SCAN+rVV10": -0.12}}, {"quantity": "desorption energy of what leaves", "definition": "The energy of the products apart less that of the path's end. It includes the surface's relaxation afterwards, and no barrier to it was searched for.", "eV": {"r²SCAN+rVV10": 0.63, "HSE06-D3(BJ)": 0.67, "rev-vdW-DF2": 0.73, "RPBE": 0.2}, "agreement": "The slab's 3 methods with dispersion agree on the sign, and span 0.10 eV, or 16% of r²SCAN+rVV10's value. RPBE, without dispersion, has the same sign as r²SCAN+rVV10.", "zero_point_term_to_add_eV": {"r²SCAN+rVV10": -0.06}}], "rate_constants": {"about": "log₁₀ of rates in s⁻¹ over one saddle at one site, by harmonic transition-state theory. Each takes its method's energies, and r²SCAN+rVV10's quantum vibrations of the atoms that the zero-point terms cover, with those under 50 cm⁻¹ raised to that. The spread is that of the methods with dispersion. It isn't the whole error, since tunnelling, other paths, anharmonic motion and the other atoms' entropy are left out. None is given where a barrier is too low for the theory, or from a molecule that the method binds by under 3kT. They haven't been checked against measurements, and aren't rates of growth or etching.", "tables": [{"of": "From the surface before the step over the saddle. The products lie above this saddle, so the whole step can be far slower.", "rates": [{"celsius": 400, "log10_per_second": {"r²SCAN+rVV10": 0.9, "HSE06-D3(BJ)": -0.5, "rev-vdW-DF2": 1.7, "RPBE": 1.4}, "spread_in_decades": 2.2}, {"celsius": 600, "log10_per_second": {"r²SCAN+rVV10": 3.8, "HSE06-D3(BJ)": 2.7, "rev-vdW-DF2": 4.4, "RPBE": 4.2}, "spread_in_decades": 1.7}, {"celsius": 800, "log10_per_second": {"r²SCAN+rVV10": 5.6, "HSE06-D3(BJ)": 4.8, "rev-vdW-DF2": 6.1, "RPBE": 5.9}, "spread_in_decades": 1.3}, {"celsius": 1000, "log10_per_second": {"r²SCAN+rVV10": 6.9, "HSE06-D3(BJ)": 6.2, "rev-vdW-DF2": 7.3, "RPBE": 7.2}, "spread_in_decades": 1.1}]}, {"of": "Backwards from the path's end over the saddle. The molecule can desorb instead, so this doesn't rank gases by how readily they react.", "rates": [{"celsius": 400, "log10_per_second": {"r²SCAN+rVV10": 9.4, "HSE06-D3(BJ)": 9.0, "rev-vdW-DF2": 9.9, "RPBE": null}, "spread_in_decades": 0.9}, {"celsius": 600, "log10_per_second": {"r²SCAN+rVV10": 10.2, "HSE06-D3(BJ)": 9.8, "rev-vdW-DF2": 10.6, "RPBE": null}, "spread_in_decades": 0.8}, {"celsius": 800, "log10_per_second": {"r²SCAN+rVV10": 10.7, "HSE06-D3(BJ)": 10.4, "rev-vdW-DF2": 11.0, "RPBE": null}, "spread_in_decades": 0.6}, {"celsius": 1000, "log10_per_second": {"r²SCAN+rVV10": 11.0, "HSE06-D3(BJ)": 10.8, "rev-vdW-DF2": 11.3, "RPBE": null}, "spread_in_decades": 0.5}]}]}, "states": {"about": "All of these are r²SCAN+rVV10's, unless a key names another method. An atom's number is its place in the cell, and a bonded neighbour is any atom within about 1.3 times the sum of the covalent radii, which at a saddle can be a mere contact. Energies count from the surface before the step, with any arriving gas far away. An imaginary wavenumber is from DFT's curvature along a direction that the optimiser's model gave, so its size is a lower limit. Stiff vibrations are the harmonic ones above 1300 cm⁻¹, of the atoms around the reacting bonds alone. Bader's charges are left out where their basins were doubtful, and on a slab with covalent bonds between like atoms, where their signs can mislead. Löwdin's are on another scale, and are too positive by the electrons that their orbitals miss, as their mean shows. Atoms' moments are Hirshfeld's. A slab's gap and edges are those of the whole thin slab at its k-points, surface states and underside included, so they aren't the material's own. Those points omit Γ, so they can overstate even the slab's gap, and serve only to compare states. Where a molecule has no bound empty level, its LUMO is a state of its box. The dipole is the whole cell's, and is positive where its positive end is on top.", "in_order": [{"state": "the surface before the step", "is": "a minimum", "energy_eV": 0.0, "lengths_Å": {"H149–Ge15": 4.54, "C147–H149": 1.09, "Ge11–C147": 2.92, "Ge11–C146": 1.98}, "bonded_neighbours_Å": {"Ge11": "C146 1.98, Si23 2.40, Si27 2.40, Ge12 2.49", "Ge15": "Si31 2.36, Si27 2.37, Ge16 2.50", "C146": "H152 1.09, H151 1.09, C147 1.52, Ge11 1.98", "C147": "H148 1.09, H150 1.09, H149 1.09, C146 1.52", "H149": "C147 1.09"}, "loewdin_charges_e": {"Ge11": 0.24, "Ge15": 0.18, "C146": -0.45, "C147": -0.43, "H149": 0.18, "mean of all atoms": 0.04}, "gap_eV": {"r²SCAN+rVV10": 0.9, "HSE06-D3(BJ)": 1.31}, "band_edges_from_the_vacuum_eV": {"r²SCAN+rVV10": {"highest_filled": -5.21, "lowest_empty": -4.31}, "HSE06-D3(BJ)": {"highest_filled": -5.38, "lowest_empty": -4.06}}, "dipole_e_Å": 0.1}, {"state": "the path's start", "is": "a minimum", "energy_eV": 0.05, "lengths_Å": {"H149–Ge15": 3.16, "C147–H149": 1.09, "Ge11–C147": 2.92, "Ge11–C146": 1.98}}, {"state": "the saddle", "is": "a saddle", "energy_eV": 1.8, "lengths_Å": {"H149–Ge15": 1.6, "C147–H149": 1.96, "Ge11–C147": 3.19, "Ge11–C146": 2.3}, "angles_deg": {"C147–H149–Ge15": 145}, "imaginary_wavenumber_per_cm": 425, "stiff_vibrations_per_cm": [1452, 1532, 1747, 2041, 3091, 3136, 3179, 3242], "bonded_neighbours_Å": {"Ge11": "C146 2.30, Si27 2.35, Si23 2.40, Ge12 2.50", "Ge15": "H149 1.60, Si27 2.36, Si31 2.41, Ge16 2.56", "C146": "H151 1.09, H152 1.09, C147 1.38, Ge11 2.30", "C147": "H148 1.08, H150 1.08, C146 1.38", "H149": "Ge15 1.60"}, "loewdin_charges_e": {"Ge11": 0.2, "Ge15": 0.05, "C146": -0.38, "C147": -0.18, "H149": -0.03, "mean of all atoms": 0.04}, "gap_eV": {"r²SCAN+rVV10": 0.75, "HSE06-D3(BJ)": 1.1}, "dipole_e_Å": 0.32}, {"state": "the path's end", "is": "a minimum", "energy_eV": 1.31, "lengths_Å": {"H149–Ge15": 1.55, "C147–H149": 3.22, "Ge11–C147": 2.36, "Ge11–C146": 2.41}, "bonded_neighbours_Å": {"Ge11": "C147 2.36, C146 2.41, Si23 2.39, Si27 2.40, Ge12 2.49", "Ge15": "H149 1.55, Si27 2.39, Si31 2.39, Ge16 2.57", "C146": "H151 1.08, H152 1.08, C147 1.36, Ge11 2.41", "C147": "H150 1.08, H148 1.08, C146 1.36, Ge11 2.36", "H149": "Ge15 1.55"}, "loewdin_charges_e": {"Ge11": 0.21, "Ge15": 0.01, "C146": -0.23, "C147": -0.24, "H149": -0.04, "mean of all atoms": 0.04}, "gap_eV": {"r²SCAN+rVV10": 0.79, "HSE06-D3(BJ)": 1.15}, "dipole_e_Å": 0.3}, {"state": "the surface after the step", "is": "a minimum", "lengths_Å": {"H149–Ge15": 1.54}, "stiff_vibrations_per_cm": [2064, 2065], "bonded_neighbours_Å": {"Ge11": "Si23 2.38, Si27 2.39, Ge12 2.51", "Ge15": "H149 1.54, Si27 2.38, Si31 2.38, Ge16 2.51", "H149": "Ge15 1.54"}, "loewdin_charges_e": {"Ge11": -0.01, "Ge15": 0.06, "H149": -0.01, "mean of all atoms": 0.04}, "moments_muB": {"cell": 2.0, "Ge16": 0.54, "Ge11": 0.54}, "gap_eV": {"r²SCAN+rVV10": 0.79, "HSE06-D3(BJ)": 1.15}, "band_edges_from_the_vacuum_eV": {"r²SCAN+rVV10": {"highest_filled": -5.21, "lowest_empty": -4.42}, "HSE06-D3(BJ)": {"highest_filled": -5.33, "lowest_empty": -4.18}}, "dipole_e_Å": -0.03}, {"state": "the leaving gas", "is": "a molecule of C₂H₄", "stiff_vibrations_per_cm": [1385, 1472, 1683, 3120, 3139, 3196, 3225], "bonded_neighbours_Å": {"C146": "H152 1.08, H151 1.08, C147 1.32", "C147": "H148 1.08, H150 1.08, C146 1.32"}, "loewdin_charges_e": {"C146": -0.29, "C147": -0.29, "mean of all atoms": 0.04}, "homo_lumo_gap_eV": {"r²SCAN+rVV10": 6.24, "HSE06-D3(BJ)": 7.1}}]}, "structures": {"about": "Positions in Å of the reacting groups and the atoms that hold them, with the vacuum along +z. The slab is periodic in its plane, so two bonded atoms may be printed a cell apart. The minima and saddles are r²SCAN+rVV10's.", "the path's start": "Ge11 8.43 7.69 15.06; Ge12 10.92 7.69 14.99; Ge15 8.69 11.57 14.62; Ge16 11.06 11.51 15.40; Si23 7.77 5.80 13.74; Si27 7.78 9.57 13.72; Si31 7.76 13.59 13.81; C146 7.65 7.76 16.88; C147 8.00 9.05 17.60; H148 9.08 9.18 17.69; H149 7.60 9.92 17.08; H150 7.58 9.06 18.61; H151 6.57 7.63 16.78; H152 8.04 6.88 17.41", "the saddle": "Ge11 8.49 7.81 14.81; Ge12 10.98 7.72 14.96; Ge15 8.52 11.50 14.94; Ge16 11.04 11.50 15.43; Si23 7.75 5.79 13.76; Si27 7.80 9.70 13.59; Si31 7.78 13.51 13.86; C146 7.57 8.10 16.90; C147 7.40 9.39 17.37; H148 8.16 9.86 17.98; H149 7.80 10.96 16.27; H150 6.44 9.88 17.31; H151 6.67 7.55 16.62; H152 8.38 7.51 17.33", "the path's end": "Ge11 8.52 7.70 14.78; Ge12 11.01 7.69 14.95; Ge15 8.46 11.57 15.06; Ge16 11.01 11.52 15.45; Si23 7.76 5.72 13.68; Si27 7.78 9.72 13.71; Si31 7.80 13.51 13.81; C146 7.69 6.96 16.92; C147 7.66 8.32 16.88; H148 8.50 8.91 17.20; H149 7.69 11.50 16.40; H150 6.74 8.85 16.66; H151 6.81 6.37 16.71; H152 8.58 6.42 17.25"}, "notes_on_the_results": {"doubts": ["A further relaxation, which began with an unpaired electron on each lone dangling bond, lowered the surface after the step by 0.12 eV in r²SCAN+rVV10, and the values use that form. The way to it wasn't calculated, and any other state with two such bonds may be too high by about as much.", "The total spin changes between the path's end and the products apart. The crossing between the spin states wasn't calculated, and may lie higher or slow the step.", "The program warned of the electronic state or energy of the surface after the step (changed order)."]}, "run_times": ["relaxations with the learned potential PET-MAD and D3(BJ) (152 atoms): 39 s on 8 vCPUs (AMD EPYC).", "r²SCAN+rVV10 relaxation in our DFT code, with the learned potential PET-MAD choosing the steps, 9 runs (146 to 152 atoms): 53 to 239 s each on 16 vCPUs (AMD EPYC).", "r²SCAN+rVV10 single point in our DFT code, with a search for lower electronic states, 11 runs (146 to 152 atoms): 92 to 344 s each on 16 vCPUs (AMD EPYC, Intel Xeon).", "search for the step's paths with the learned potential PET-MAD and D3(BJ) (152 atoms): 2,619 s on 16 vCPUs (Intel Xeon).", "r²SCAN+rVV10 search for saddles and their ends in our DFT code, with the learned potential PET-MAD choosing the steps (152 atoms): 486 s on 16 vCPUs (AMD EPYC).", "search for the lowest product with the learned potential PET-MAD and D3(BJ) (152 atoms): 278 s on 16 vCPUs (AMD EPYC).", "r²SCAN+rVV10 relaxation of a molecule in our DFT code, with the learned potential PET-MAD choosing the steps (6 atoms): 16 s on 8 vCPUs (AMD EPYC).", "r²SCAN+rVV10 single point of a molecule in our DFT code, with a search for lower electronic states (6 atoms): 26 s on 8 vCPUs (AMD EPYC).", "rev-vdW-DF2 single point in our DFT code, with a search for lower electronic states, 2 runs (146 to 152 atoms): 68 to 93 s each on 16 vCPUs (AMD EPYC, Intel Xeon).", "RPBE single point in our DFT code, with a search for lower electronic states, 2 runs (146 to 152 atoms): 62 to 86 s each on 16 vCPUs (AMD EPYC, Intel Xeon).", "HSE06-D3(BJ) single point in our DFT code, with a search for lower electronic states (146 atoms): 542 s on 16 vCPUs (AMD EPYC).", "rev-vdW-DF2 single point of a molecule in our DFT code, with a search for lower electronic states (6 atoms): 15 s on 8 vCPUs (AMD EPYC).", "RPBE single point of a molecule in our DFT code, with a search for lower electronic states (6 atoms): 6 s on 8 vCPUs (AMD EPYC).", "HSE06-D3(BJ) single point of a molecule in our DFT code, with a search for lower electronic states (6 atoms): 14 s on 8 vCPUs (AMD EPYC).", "HSE06-D3(BJ) single point in our DFT code, with a search for lower electronic states (152 atoms): 26 s on one H200.", "rev-vdW-DF2 single points on 3 structures in our DFT code, with a search for lower electronic states (152 atoms): 538 s on 16 vCPUs (AMD EPYC).", "RPBE single points on 3 structures in our DFT code, with a search for lower electronic states (152 atoms): 1,251 s on 16 vCPUs (Intel Xeon).", "HSE06-D3(BJ) single points on 3 structures in our DFT code, with a search for lower electronic states (152 atoms): 1,866 s on 16 vCPUs (AMD EPYC).", "r²SCAN+rVV10 force constants by finite differences in our DFT code, 4 runs (146 to 152 atoms): 1,015 to 7,470 s each on 16 vCPUs (AMD EPYC, Intel Xeon).", "r²SCAN+rVV10 force constants by finite differences in our DFT code (6 atoms): 66 s on 8 vCPUs (AMD EPYC)."]}